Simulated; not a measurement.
{"formula": "K3Tl2GaBr6", "space_group": "C2/m", "property": "orbital make-up of the electronic states", "method": {"name": "r²SCAN+rVV10, with Löwdin's projections of the states", "program": "our DFT code", "known_error": "In our tests on 61 crystals, our DFT code and VASP agreed within 0.05 eV on a centre and 1 point on a share nine times in ten, but another choice of orbitals often changes a share by 10 to 60% of itself, and typically moves a centre by 0.1 eV, or by 0.3 for an early metal's d and 0.7 for a metal's p."}, "notes": ["Our DFT code projects the states on free atoms' orbitals, made orthogonal by Löwdin's method, and our own script averages over energy, so counts and shares are approximate.", "A shell's centre is the mean energy of the middle 80% of its filled states, over all its element's atoms, and its marks are the means around their 10% and 90% points. Its count includes its share of the bonds, so a formally empty shell has one too.", "Energies are from the valence-band top, and states are counted down to −17 eV. A shell may have gaps between its marks, so its centre is a mean and needn't be a level. Weight in a distant band can pull a mark far out, and the centre too.", "The shares of the highest filled and the lowest empty state are means over any states that are degenerate with them. Those within 0.3 eV can differ, since a flatter band nearby can outweigh that state.", "The rest of the states lies in shells that aren't named, such as most elements' outer s, or in no orbital, as between the atoms. Most metals' empty p shells aren't projected on, so their neighbours' counts and shares take in part of that weight.", "These states are calculated without spin–orbit coupling, which would split Br 4p and Tl 6p.", "The remaining notes are on the crystal's structure and ground state.", "Without spin–orbit coupling, the gap in r²SCAN+rVV10 of a halide of Tl or Pb is typically about 10% too narrow.", "With spin–orbit coupling a gap in r²SCAN+rVV10 is usually too narrow, so it needn't be nearer the real one than the gap without."], "values": {"filled_shells": {"K 3p": {"electrons_per_atom": 6.0, "centre_eV": -12.37, "lower_mark_eV": -12.5, "upper_mark_eV": -12.3}, "Tl 6s": {"electrons_per_atom": 2.0, "centre_eV": -3.38, "lower_mark_eV": -4.4, "upper_mark_eV": -0.3}, "Tl 6p": {"electrons_per_atom": 0.8, "centre_eV": null, "lower_mark_eV": null, "upper_mark_eV": -1.5}, "Ga 4s": {"electrons_per_atom": 2.0, "centre_eV": -2.69, "lower_mark_eV": -4.0, "upper_mark_eV": 0.0}, "Ga 4p": {"electrons_per_atom": 0.8, "centre_eV": null, "lower_mark_eV": null, "upper_mark_eV": -1.5}, "Br 4p": {"electrons_per_atom": 5.6, "centre_eV": -1.53, "lower_mark_eV": -2.7, "upper_mark_eV": -0.6}}, "shares_within_0.3_eV_of_the_valence_band_top_percent": {"Br 4p": 66, "Ga 4s": 21, "Tl 6s": 11, "the rest": 2}, "shares_within_0.3_eV_of_the_conduction_band_bottom_percent": {"Tl 6p": 37, "Ga 4p": 31, "Br 4p": 3, "the rest": 30}, "shares_of_the_highest_filled_state_percent": {"Br 4p": 66, "Ga 4s": 29, "Tl 6s": 4, "the rest": 2}, "shares_of_the_lowest_empty_state_percent": {"Tl 6p": 37, "Ga 4p": 27, "the rest": 35}}, "structure": {"cell": {"a": 20.128, "b": 4.595, "c": 9.255, "beta": 103.73}, "sites": [["K", "2a", 0, 0, 0], ["K", "4i", 0.3321, 0, 0.6644], ["Tl", "4i", 0.3346, 0, 0.1674], ["Ga", "2c", 0, 0, 0.5], ["Br", "4i", 0.1633, 0, 0.5774], ["Br", "4i", 0.1646, 0, 0.0893], ["Br", "4i", 0.498, 0, 0.7406]], "relaxed_in": "r²SCAN+rVV10", "starting_structure": "a calculated one from the Alexandria database"}, "ground_state": {"method": "r²SCAN+rVV10", "program": "our DFT code", "energy_above_hull_meV_per_atom": 63, "magnetic_order": "none"}, "notes_on_the_results": {"notes": ["Part of Tl 6p lies far down, among the s bands, which pull its lower mark down to −13.8 eV, and can pull its centre too, which comes out at −3.74 eV, so neither is given as a value.", "Part of Ga 4p lies far down, among the s bands, which pull its lower mark down to −13.8 eV, and can pull its centre too, which comes out at −3.29 eV, so neither is given as a value.", "The highest energy at which K 3p holds most of the states is −12.21 eV, and the next band begins 2.30 eV above that."]}, "run_times": {"this_property": ["Our DFT code, r²SCAN+rVV10 single point with density of states (12 atoms, 108 k-points, 1,183-point k-mesh for the density of states): 81 s on 16 vCPUs (Intel Xeon)."]}}